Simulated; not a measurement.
{"formula": "CsAcSeS", "space_group": "R3m", "property": "spin–orbit splittings at the band edges", "method": {"name": "r²SCAN with spin–orbit coupling", "program": "dft", "known_error": "In our tests on 11 semiconductors with no atom heavier than tellurium, r²SCAN's split-off energies were typically 5% under the measured ones (in Carrier and Wei, arXiv:cond-mat/0403409), while its gaps are usually too narrow, and its spin splittings have had only one test against measurement (Sakano et al., arXiv:1205.3005)."}, "notes": ["The bands, and so the gap, were made self-consistent with spin–orbit coupling, with no atom moved.", "Coordinates of k are in the reciprocal axes of the conventional cell.", "The remaining notes are on the crystal's structure and ground state.", "The gap in r²SCAN+rVV10 is typically 20 to 30% too narrow, by our tests.", "With spin–orbit coupling a gap in r²SCAN+rVV10 is usually too narrow, so it needn't be nearer the real one than the gap without."], "structure": {"cell": {"a": 4.493, "c": 24.971}, "sites": [["Cs", "3a", 0, 0, 0], ["Ac", "3a", 0, 0, 0.1642], ["Se", "3a", 0, 0, 0.5674], ["S", "3a", 0, 0, 0.7696]], "relaxed_in": "r²SCAN+rVV10", "starting_structure": "a calculated one from the Alexandria database"}, "values": {"r²SCAN_gap_without_the_coupling_eV": 3.06, "r²SCAN_gap_with_the_coupling_eV": 2.94, "valence_top_at": "near k = (0, 0, 0.05)", "conduction_bottom_at": "zone-boundary point k = (0, 0.5, 1)", "valence_split_off_energy_eV": 0.33, "valence_spin_splitting_meV": 0, "valence_spin_splitting_coefficient_α_eV_Å": "under 0.05", "conduction_spin_splitting_meV": 0, "conduction_spin_splitting_coefficient_α_eV_Å": "under 0.05"}, "ground_state": {"method": "r²SCAN+rVV10", "program": "dft", "energy_above_hull_meV_per_atom": 28, "magnetic_order": "none"}, "notes_on_the_results": {"notes": ["Without the coupling, the valence edge at Γ has three levels within 123 meV. With it, the second pair of levels there lies 112 meV lower than the first, and the third 403 meV lower. That fits one threefold level which the crystal field has split, with a split-off energy of 331 meV, though the levels' orbitals weren't examined.", "Without the coupling, the conduction edge isn't a threefold level that lies clear of the other bands, so it gets no split-off energy.", "Spins at the valence edge: the band's two branches lie within 1 meV of each other. Near Γ they have no splitting that is linear in k, or one with a coefficient under 0.05 eV Å.", "Spins at the conduction edge: the band's two branches lie within 1 meV of each other. Near the zone-boundary point k = (0, 0.5, 1) they have no splitting that is linear in k, or one with a coefficient under 0.05 eV Å. The fit gives about 0.042, which is too small to be resolved here."]}, "run_times": {"this_property": ["r²SCAN single point, 2 runs (4 atoms): 6 s (64 k-points) and 11 s (338 k-points) on 4 vCPUs (Intel Xeon).", "r²SCAN single point with band energies, 2 runs (4 atoms, 64 k-points): 5 s (bands at 8 k-points) and 11 s (bands at 51 k-points) on 4 vCPUs (Intel Xeon).", "r²SCAN+SOC single point with band energies (4 atoms, 64 k-points, with a search for the band edges over many further k-points): 35 s on 16 vCPUs (Intel Xeon).", "Together these used 12 vCPU-minutes."]}}